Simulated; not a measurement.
{"formula": "BaNiF4", "space_group": "Cmc2_1", "property": "thermal expansion", "method": {"name": "the quasi-harmonic approximation to first order (Grüneisen's relation), by finite displacements in r²SCAN+U", "program": "The DFT code for the forces and stresses, with our own scripts for the phonons and their sums", "known_error": "In our test of r²SCAN on 31 insulators without moments, mostly simple and all bonded in three dimensions, which left out unsettled results, the mean coefficient near 300 K was typically 9% from the measured one, and nine in ten were within 20%."}, "notes": ["Wavevectors q are in the reciprocal axes of the conventional cell.", "The remaining notes are on the crystal's structure and ground state.", "In our tests on five chlorides and bromides, the gap in r²SCAN with a U was up to 1.5 eV too narrow. We have tested no fluoride, whose gap may be several eV too narrow.", "r²SCAN+U can choose the wrong magnetic order, or give one to a crystal that really has none."], "values": {"mean_linear_expansion_at_300_K_1e-6_per_K": null}, "structure": {"cell": {"a": 4.171, "b": 14.468, "c": 5.801}, "sites": [["Ba", "4a", 0, 0.1453, 0], ["Ni", "4a", 0, 0.4117, 0.0376], ["F", "4a", 0, 0.0803, 0.542], ["F", "4a", 0, 0.3014, 0.2375], ["F", "4a", 0, 0.3318, 0.7663], ["F", "4a", 0, 0.4739, 0.3517]], "relaxed_in": "r²SCAN+U (U = 2.4 eV on Ni)", "starting_structure": "a measured one from the Crystallography Open Database"}, "ground_state": {"method": "r²SCAN+U", "program": "dft", "energy_above_hull_meV_per_atom": 2, "magnetic_order": "antiferromagnetic"}, "notes_on_the_results": {"notes": ["The expansion isn't settled, since its wavevectors have to be checked by a finer set, which would probably take longer than a run is given here. The numbers that follow may be far off, and aren't counted as results. The phonons are frozen waves at 2 special wavevectors, in supercells of up to 48 atoms, with the crystal pulled and pushed by up to 0.8%. The wavevectors were chosen from the lattice alone, since none of the learned potentials could guide the choice.", "At 300 K the mean linear coefficient is 16.3 × 10⁻⁶/K: 14.1 along a, 21.2 along b and 13.6 along c. The mean coefficient is 9.6 at 100 K, 14.4 at 200 K, 17.1 at 400 K, 17.6 at 500 K and 17.9 at 700 K. By 1000 K its length along an axis has changed by over 1.7%, beyond which this first-order theory isn't trusted. At face value, and if the crystal stays solid, it gives 18.2 at 1000 K, 18.3 at 1300 K and an average of 17.7 from 300 to 1000 K, which isn't counted as a result. The modes and the stiffness are kept as at 0 K, so above 300 K a real crystal's coefficient usually rises further than these do.", "At 300 K the coefficient is the mean Grüneisen parameter, 1.14, times the heat capacity, 2.50 J/(K cm³), over three times the bulk modulus, 58.3 GPa by Reuss's bound, all at the volume that zero-point motion gives at 0 K. The first two multiply to the thermal pressure coefficient, by which the pressure rises at fixed volume: 2.85 MPa/K. The full quasi-harmonic approximation, which lets the crystal soften as it swells, gives 17.3 × 10⁻⁶/K, and in insulators tends to overshoot. Here the full approximation takes each frequency as a straight line in the strain. In our test on seven cubic crystals, a fifth to a third of its rise over the first-order value came from that simplification.", "The lowest third of the modes, at 100 cm⁻¹ on average and with 45% of their kinetic energy on Ba, have a Grüneisen parameter of 1.43, and add 7.5 × 10⁻⁶/K to the mean coefficient. For the middle third (218 cm⁻¹, 73% on F) those are 0.77 and 3.8, and for the highest (376 cm⁻¹, 84% on F) 1.21 and 5.0. Each parameter may be off by 0.4 or more. Modes with a negative Grüneisen parameter cancel under 1% of what the rest adds.", "If the cell were held, the thermal pressure would grow by 3.75 along a, 2.64 along b and 2.92 along c, in MPa/K. The compliances that turn that into strain, at the volume of 0 K, are S₁₁ = 9.78, S₂₂ = 15.7, S₃₃ = 15.6, S₁₂ = −2.28, S₁₃ = −5.70 and S₂₃ = −3.96 per TPa.", "Zero-point motion changes the static crystal's volume by +0.88%, and warming to 300 K by a further +0.99%, which makes 14.86 Å³ per atom. That takes the bulk modulus from the static crystal's 59.6 GPa to 56.9. The heat capacity at 300 K is 22.1 J/(K·mol of atoms) at constant volume, and 22.5 at constant pressure.", "The calculated modes' frequencies follow, in cm⁻¹ at the volume of 0 K, with each one's Grüneisen parameter under an even pressure in brackets. At q = (1/4, 1/4, 0), which stands for 50.0% of the zone: 36 (3.55), 55 (0.75), 64 (2.44), 66 (2.26), 88 (−0.42), 97 (1.05), 102 (1.25), 117 (1.12), 130 (0.75), 132 (0.63), 141 (1.16), 155 (1.46), 171 (0.76), 178 (0.61), 189 (0.71), 195 (0.84), 205 (0.55), 213 (0.57), 224 (0.96), 234 (1.07), 243 (0.42), 246 (0.41), 256 (0.77), 258 (1.30), 278 (1.05), 289 (0.96), 307 (0.97), 313 (1.16), 336 (1.15), 352 (1.49), 382 (1.15), 404 (1.35), 431 (1.29), 457 (1.35), 463 (1.39), 510 (1.37). At q = (1/4, 1/4, 1/2), which stands for 50.0% of the zone: 2 × 48 (3.55), 2 × 74 (1.76), 2 × 94 (0.85), 2 × 105 (0.87), 2 × 137 (0.85), 2 × 152 (1.22), 2 × 169 (0.94), 2 × 198 (0.47), 2 × 210 (1.03), 2 × 221 (0.91), 2 × 248 (0.63), 2 × 262 (0.77), 2 × 275 (0.99), 2 × 307 (1.15), 2 × 341 (1.19), 2 × 396 (1.36), 2 × 433 (1.32), 2 × 500 (1.36).", "In DFT the crystal has no imaginary mode at the wavevectors that were calculated for these numbers, at the volume that it has at rest. But in the learned potential PET-OMat, which relaxes the structure in place of DFT, the crystal has modes that are very soft or change very steeply with strain. If it has a very soft mode after all, so few wavevectors miss what that adds. Left out are defects, melting and other changes of phase, and any anharmonicity beyond the modes' shift with strain. The spins are held in their order of 0 K at every temperature, so the change of volume as that order is lost, as in Invar, is left out too, as is their heat capacity. Heat's excitation of an ion's low-lying d or f levels isn't calculated, so where such levels are unequally filled the axes can be far off.", "A separate calculation of its harmonic spectrum, by frozen waves, found no imaginary mode at its own wavevectors."]}, "run_times": {"this_property": ["The learned potential PET-OMat, relaxation, and quasi-harmonic phonons in supercells (12-atom unit cell): 77 s on 4 vCPUs (Intel Xeon).", "r²SCAN+U single point, 268 runs (spin-polarised): from 12 s (24 atoms, 64 k-points) to 50 s (48 atoms, 12 k-points) on 16 vCPUs, summing to 2.1 h.", "Together these used 34 vCPU-hours."]}}